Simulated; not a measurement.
{"formula": "Eu(OH)3", "space_group": "P6_3/m", "property": "electric field gradients and quadrupole couplings", "method": {"name": "r²SCAN", "program": "dft", "known_error": "In our tests on 74 crystals, none a known magnet or with a U, 83 quadrupole couplings lay typically 10% from the measured ones, but small ones can be far off, and in four salts with nearly degenerate d orbitals Fe's Mössbauer splittings were mostly 1.6 to 3 times too large."}, "notes": ["The gradients are for atoms at rest. Vzz is the tensor's principal value of largest size. A coupling is the size of eQVzz/h, for the isotope's tabulated quadrupole moment Q (Stone, IAEA, INDC(NDS)-0833, 2021).", "Spin–orbit coupling is left out, which can move the gradients at and beside Eu. In our tests it moved some heavy elements' by next to nothing, and Bi's in Bi₂Se₃ by over half.", "Our tests had no ²H. Where water or a CH₃, NH₃ or NH₄ group turns, a measured coupling is an average, and can be far smaller.", "The remaining notes are on the crystal's structure and ground state.", "r²SCAN puts Eu's filled 4f levels too high, which narrows the gap of a compound of divalent Eu or closes it, and its volume can be 5% too small. It also binds trivalent Eu too weakly, by about 0.6 eV for each Eu atom beyond its usual error, in our test against measurement.", "Beside the open 4f shell of trivalent Ce, Eu or Yb, the gap in r²SCAN usually opens at the 4f levels, and was 4 to 8 times too narrow in our tests on five oxides.", "r²SCAN can choose the wrong magnetic order, or give one to a crystal that really has none."], "caution": "The crystal's structure or ground state is in some doubt; see the notes after the results.", "structure": {"cell": {"a": 6.36, "c": 3.643}, "sites": [["Eu", "2c", "1/3", "2/3", 0.25], ["O", "6h", 0.3935, 0.0833, 0.25], ["H", "6h", 0.2762, 0.137, 0.25]], "relaxed_in": "r²SCAN", "starting_structure": "a calculated one from the Alexandria database"}, "values": {"sites": {"Eu": {"Vzz_1e21_V_per_m2": null}, "O": {"Vzz_1e21_V_per_m2": 12.9, "asymmetry": 0.04, "Vzz_axis": "at right angles to c (towards a neighbouring H)", "isotope": "17O", "quadrupole_coupling_size_MHz": 7.99, "highest_NQR_line_MHz": 2.4}, "H": {"Vzz_1e21_V_per_m2": 4.54, "asymmetry": 0.01, "isotope": "2H", "quadrupole_coupling_size_MHz": 0.314, "highest_NQR_line_MHz": 0.236}}}, "ground_state": {"method": "r²SCAN", "program": "dft", "energy_above_hull_meV_per_atom": 0, "magnetic_order": "ferromagnetic", "kind_of_order_is_decided_in_this_method": false}, "notes_on_the_results": {"notes": ["In 10²¹ V/m², Vzz comes out as −7.12 (asymmetry 0.13) at Eu. That isn't given as a value, since the f shell isn't half full, and this calculation can't be relied on for which of its orbitals are filled.", "Among the atoms of O, Vzz lies along 3 different directions.", "By Löwdin's projections, O's p orbital along the axis of Vzz holds 1.46 electrons, and the two across it 1.78 each on average. These counts move charge from anions to cations, so they compare only between sites with like neighbours, and to about 0.03 electron. In our tests such counts followed large changes of a gradient, but not always those of about 10%.", "The gradients are those of the magnetic state, whose order, uneven filling of the orbitals or slight distortion can give a site a gradient or an asymmetry that the structure's symmetry forbids. Where it makes a site's atoms differ, the largest is given. Vzz runs from +12.2 to +12.9 at O. An NQR line leaves out the hyperfine field of that order, which would split it.", "The remaining notes are on the crystal's structure and ground state.", "Learned potentials relaxed some other structures of this formula and put them higher, and DFT didn't calculate them, so one may still be lower.", "Its Eu has a moment of about 6 μB, which marks it as trivalent, or nearly so. The real trivalent ion has no moment in its ground state, since its orbital moment, which is left out here, cancels its spin. r²SCAN also puts its one empty majority-spin 4f level at or just above the Fermi level, which closes any real gap or makes it far too narrow.", "The magnetic order is undecided, since the lowest states are too close to rank with confidence.", "A distortion to a lower symmetry strains the crystal by up to 0.5% and shifts atoms by up to 0.04 Å, which is averaged out in the structure that is given."]}, "run_times": {"this_property": ["r²SCAN single point with electric field gradients (14 atoms, 288 k-points, spin-polarised): 22 s on 16 vCPUs (AMD EPYC).", "r²SCAN single point (14 atoms, 288 k-points, spin-polarised): 29 s on 16 vCPUs (AMD EPYC).", "Together these used 14 vCPU-minutes."]}}